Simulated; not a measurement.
{"formula": "BiSnSbO6", "space_group": "P312", "property": "point defect", "of": {"defect": "Al on Sn's site"}, "method": {"name": "HSE06 supercell at one k-point, with the atoms held where r²SCAN left them after a search in PBEsol, and corrected for its size", "program": "VASP 6.6.1, with our DFT code for the band gap and the permittivities, and pydefect 0.10.1 for the correction", "known_error": "Only two deep acceptors' levels were checked, which were 0.06 and 0.13 eV deeper than measured; it binds localised holes less deeply than our study in r²SCAN, by up to 2 eV in the widest gaps."}, "notes": ["Charges from +1 to −1 were calculated, in a supercell of 72 atoms whose images lie 9.9 Å apart. There, at one mean-value k-point, away from Γ, VASP relaxed nine defect structures with PBEsol, and then, with r²SCAN, the best at each charge that the defect held. A relaxation stops, often at its first step in the second functional, once it is predicted to gain under 4 meV more in the first or 8 meV in the second, and that gain is counted. One that runs out of steps may have up to 50 meV left. The size correction (after Kumagai and Oba) uses a static permittivity of 23 to 25 by axis.", "Only the nearest neighbours are listed, so longer bonds may be left out.", "A shallow level's depth isn't the hybrid's own, since the model takes its mass and permittivity from the study in r²SCAN. In such a compound of Bi, HSE06's gap may be too wide as well as too narrow, and the levels' depths err with it.", "The remaining notes are on the crystal's structure and ground state.", "With spin–orbit coupling a gap in r²SCAN is usually too narrow, so it needn't be nearer the real one than the gap without."], "caution": "Some of these results are doubtful; see the notes after them.", "structure": {"cell": {"a": 5.357, "c": 4.965}, "sites": [["Bi", "1a", 0, 0, 0], ["Sn", "1d", "1/3", "2/3", 0.5], ["Sb", "1f", "2/3", "1/3", 0.5], ["O", "6l", 0.3697, 0.01, 0.2791]], "relaxed_in": "r²SCAN", "starting_structure": "a calculated one, made by putting other elements into a structure from the Materials Project or the Crystallography Open Database and relaxing it with the learned potential PET-OMat"}, "values": {"host_band_gap_eV": 3.45, "stable_charges": [0, -1], "further_charges_may_be_stable": true, "transition_levels": [{"charges": "0/-1", "above_valence_band_eV": 0.02, "below_conduction_band_eV": 3.43, "kind": "shallow acceptor"}]}, "ground_state": {"method": "r²SCAN", "program": "our DFT code", "energy_above_hull_meV_per_atom": 30, "magnetic_order": "none"}, "notes_on_the_results": {"notes": ["VASP then ran HSE06 on two of the defect's structures and on the perfect cell, with the atoms held. Those are the states that were stable in r²SCAN or might become so, and the hybrid hasn't tested any other charge. The valence-band top is the perfect cell's highest level, moved by r²SCAN's step from its k-point to the true top, and the gap of 3.4 eV is HSE06's by our DFT code. These values leave out spin–orbit coupling, which narrows the ground state's gap by 0.39 eV.", "As the Fermi level rises through the gap, the defect's charge goes from 0 to −1. (0/−1) is shallow: no deeper state of its hole was found, and a hydrogen-like model with a calculated band mass of 0.66 free-electron masses binds it by roughly 0.016 eV. No positive state was found to be stable in the gap (but no starting structure put a second hole into the first one's distortion).", "Counting from the valence-band top, the study from r²SCAN's energies, in the same gap, has (0/−1) at 0.26 eV. That study's energy at a charge of 0 isn't plain r²SCAN's, whose self-interaction tends to spread a carrier. The trapped hole's energy is taken from its orbital, as calculated in the same structure without that carrier.", "At a charge of −1, it has 6 O at 1.94 Å, where Sn had 6 O at 2.07 Å.", "Another form of this crystal is 1 meV per atom lower, so this one may be unstable to a distortion that this supercell can't hold.", "The remaining notes are on the crystal's structure and ground state.", "Without spin–orbit coupling, a wide gap in r²SCAN of an oxide of Bi is typically within about 10% of the measured edge of absorption."]}, "run_times": {"this_property": ["Our DFT code, r²SCAN single point (9 atoms, 96 k-points): 7 s on 4 vCPUs (AMD EPYC).", "Our DFT code, HSE06 single point with band energies (9 atoms, 96 k-points, bands at 2 k-points): 46 s on 16 vCPUs (Intel Xeon).", "Our DFT code, r²SCAN single point with band energies (9 atoms, 150 k-points, bands at 4 k-points): 14 s on 4 vCPUs (Intel Xeon).", "Our DFT code, r²SCAN DFPT Γ-point phonons, permittivity and Born charges with their ground state (9 atoms, 96 k-points, further k-points of its own for the field's response): 39 s on 16 vCPUs (Intel Xeon).", "pydefect, finite-size charge corrections, 15 runs: 2 to 4 s each on 4 vCPUs (AMD EPYC), summing to 45 s.", "Its runs, timed or not, include those on the perfect crystal, and the semilocal search for the defect's structures."]}}